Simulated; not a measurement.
{"formula": "BiInSe2", "space_group": "R3m", "property": "Seebeck coefficient against doping and temperature", "of": {"carriers": "holes"}, "method": {"name": "Boltzmann equation at a constant relaxation time, on HSE06's bands with spin–orbit coupling, as our own script fitted them to its levels and r²SCAN's", "program": "The DFT code and BoltzTraP2 26.3.1", "known_error": "In our tests on 16 doped crystals with gaps under 1 eV in r²SCAN, it missed 66 measured coefficients by 20 μV/K in the median, and nine in ten by under 70."}, "notes": ["BoltzTraP2 interpolated the bands from 559 k-points that symmetry leaves distinct, and misses further points near the edges by about 2 meV.", "Each mass is that of one parabolic band with as many holes and the same conductivity or Seebeck coefficient. Those are of the holes alone, and count the undoped crystal's own among them.", "The values without an axis are for grains of all orientations side by side.", "While one sign of carrier conducts, the coefficient depends on how the relaxation time changes with energy, and not on its length. The second set of values has scattering in proportion to the density of states, which in doped crystals missed measurements by more, nearly always falling short, and sometimes had the wrong sign.", "Doping only moves the Fermi level in the static crystal's bands, which is crude at 10²¹ per cm³. Phonon drag and polarons are left out, and whether the crystal can be so doped or so heated isn't calculated.", "The remaining notes are on the crystal's structure and ground state.", "The ground state's two gaps alone don't show whether spin–orbit coupling has inverted the bands.", "Without spin–orbit coupling, the gap in r²SCAN+rVV10 of a compound of Pb, Bi or Po can be far wider than the real one, as it is in PbTe and Bi₂Te₃.", "With spin–orbit coupling a gap in r²SCAN+rVV10 is usually too narrow, unless the bands are inverted, so it needn't be nearer the real one than the gap without."], "caution": "Some of these results are doubtful; see the notes after them.", "structure": {"cell": {"a": 4.157, "c": 23.44}, "sites": [["Bi", "3a", 0, 0, 0], ["In", "3a", 0, 0, 0.1759], ["Se", "3a", 0, 0, 0.4023], ["Se", "3a", 0, 0, 0.5879]], "relaxed_in": "r²SCAN+rVV10", "starting_structure": "a calculated one from the Alexandria database"}, "values": {"net_doping_per_cm3": [1e+18, 1e+19, 1e+20, 1e+21], "seebeck_coefficient_microvolt_per_K": {"300 K": [290, 130, 104, 42], "600 K": [95, 263, 181, 80], "900 K": [50, 163, 237, 111]}, "seebeck_coefficient_with_scattering_by_density_of_states_microvolt_per_K": {"300 K": [253, 67, -10, 12], "600 K": [18, 122, 15, 21], "900 K": [-32, 16, 55, 26]}, "seebeck_coefficient_by_axis_microvolt_per_K": {"a": {"300 K": [287, 123, 95, 42], "600 K": [62, 242, 170, 78], "900 K": [17, 129, 226, 108]}, "c": {"300 K": [303, 152, 121, 43], "600 K": [196, 314, 201, 81], "900 K": [137, 242, 256, 115]}}, "conductivity_over_relaxation_time_1e18_per_ohm_m_s": {"300 K": [0.26, 2.1, 14, 95], "600 K": [0.71, 1.7, 13, 90], "900 K": [2.5, 2.8, 11, 84]}, "conductivity_over_relaxation_time_by_axis_1e18_per_ohm_m_s": {"a": {"300 K": [0.3, 2.5, 14, 86], "600 K": [0.81, 1.9, 12, 81], "900 K": [2.7, 2.9, 11, 76]}, "c": {"300 K": [0.17, 1.5, 15, 110], "600 K": [0.52, 1.5, 14, 110], "900 K": [2.1, 2.5, 13, 100]}}, "undoped_seebeck_coefficient_microvolt_per_K": {"300 K": -3, "600 K": 22, "900 K": 36}, "undoped_seebeck_coefficient_with_scattering_by_density_of_states_microvolt_per_K": {"300 K": 10, "600 K": -28, "900 K": -37}, "undoped_seebeck_coefficient_by_axis_microvolt_per_K": {"a": {"300 K": -17, "600 K": -9, "900 K": 4}, "c": {"300 K": 51, "600 K": 123, "900 K": 122}}, "undoped_conductivity_over_relaxation_time_1e18_per_ohm_m_s": {"300 K": 0.049, "600 K": 0.7, "900 K": 2.5}, "undoped_conductivity_over_relaxation_time_by_axis_1e18_per_ohm_m_s": {"a": {"300 K": 0.059, "600 K": 0.81, "900 K": 2.7}, "c": {"300 K": 0.03, "600 K": 0.49, "900 K": 2.0}}, "undoped_carriers_of_each_sign_per_cm3": {"300 K": 9.4e+16, "600 K": 1.9e+18, "900 K": 9.5e+18}, "fermi_level_below_the_valence_band_top_eV": {"300 K": [-0.03, 0.05, 0.18, 0.38], "600 K": [-0.09, -0.01, 0.14, 0.37], "900 K": [-0.12, -0.08, 0.08, 0.35]}, "conductivity_mass_in_electron_masses": {"300 K": [0.11, 0.13, 0.2, 0.3], "600 K": [0.16, 0.17, 0.22, 0.31], "900 K": [0.22, 0.23, 0.25, 0.34]}, "seebeck_mass_in_electron_masses": {"300 K": [0.22, 0.23, 0.81, 1.4], "600 K": [0.44, 0.49, 0.88, 1.4], "900 K": [0.8, 0.82, 1.0, 1.4]}, "highest_power_factor_over_relaxation_time_1e10_W_per_m_K2_s": {"300 K": 19, "600 K": 62, "900 K": 110}, "doping_at_that_power_factor_per_cm3": {"300 K": 5e+20, "600 K": 5e+20, "900 K": 7e+20}, "seebeck_coefficient_at_that_power_factor_microvolt_per_K": {"300 K": 61, "600 K": 106, "900 K": 132}, "with_a_coefficient_of_at_least_100_microvolt_per_K": {"highest_power_factor_over_relaxation_time_1e10_W_per_m_K2_s": {"300 K": 16}, "doping_at_that_power_factor_per_cm3": {"300 K": 1e+20}, "seebeck_coefficient_at_that_power_factor_microvolt_per_K": {"300 K": 100}}, "gap_of_these_bands_eV": 0.2}, "ground_state": {"method": "r²SCAN+rVV10", "program": "dft", "energy_above_hull_meV_per_atom": 115, "magnetic_order": "none"}, "notes_on_the_results": {"notes": ["The bands are r²SCAN's, corrected by a fit to HSE06's own levels at 58 k-points. Near the edges the fit misses a point that is left out of it by about 3 meV, on average.", "The bands have a gap of 0.20 eV, against a gap of 0.23 eV in r²SCAN with spin–orbit coupling.", "Within 0.3 eV of their top, the valence bands have maxima at a point near k = (0.01, 0.05, 0.07) (one valley, in one spin–orbit branch), at a point near k = (0, 0.18, 1.02) (6 valleys, in one spin–orbit branch, 0.12 eV lower), at a point near k = (0.41, 0.18, 0.48) (6 valleys, in one spin–orbit branch, 0.14 eV lower) and at a point near k = (0, 0.18, 1.07) (6 valleys, in one spin–orbit branch, 0.17 eV lower). Here k is in the reciprocal axes of the conventional cell. Valleys with a barrier of under 15 meV between them count as one. Where the coupling parts the spins, a valley that is named for a point may lie beside it.", "The undoped crystal's own electrons and holes change the coefficient by 10 μV/K or more up to 10¹⁹ per cm³ at 600 K and up to 10¹⁹ at 900 K, and the second set's often at heavier doping and lower temperature too. Those values hang on the gap, and on giving electrons and holes the same relaxation time.", "The undoped values hang on the gap, and the coefficient above all on the assumption that electrons and holes have the same relaxation time. At 300, 600 and 900 K the two sets disagree even in its sign, so the bands alone don't settle it. At 300 K they hold only for a perfect crystal, since a real one's defects can outnumber so few carriers.", "The highest power factor is sought among the dopings of 10¹⁷ to 10²¹ per cm³ that give the coefficient the carriers' own sign, and leave the Fermi level within 0.5 eV of the gap. At 300 K its coefficient is under 100 μV/K in size, so the carriers' own conduction of heat would leave a poor thermoelectric.", "The remaining notes are on the crystal's structure and ground state.", "Another structure of this formula, one built by analogy with a form of TlBiSe₂, in space group R-3m, lies 26 meV per atom below the crystal."]}, "run_times": {"this_property": ["r²SCAN single point, 2 runs (4 atoms): 6 s (100 k-points) and 9 s (392 k-points) on 4 vCPUs (AMD EPYC).", "r²SCAN single point with band energies, 4 runs (4 atoms, 242 k-points): from 8 s (bands at 15 k-points) to 17 s (bands at 150 k-points) on 4 vCPUs (AMD EPYC), summing to 44 s.", "r²SCAN+SOC single point with band energies, 3 runs (4 atoms, 196 k-points): from 14 s (bands at 4 k-points) to 24 s (bands at 48 k-points) on 4 vCPUs (AMD EPYC), summing to 54 s.", "r²SCAN+SOC single point with band energies, 5 runs (4 atoms, 196 k-points): from 16 s (bands at 116 k-points) to 23 s (bands at 117 k-points) on 16 vCPUs (AMD EPYC), summing to 90 s.", "Gaussian-process model of a hybrid's correction to the bands, 3 runs: 2 s each on 4 vCPUs (AMD EPYC), summing to 6 s.", "HSE06+SOC single point with band energies, 2 runs (4 atoms, 50 k-points, light settings): 88 s (bands at 20 k-points) and 93 s (bands at 28 k-points) on 16 vCPUs (AMD EPYC).", "BoltzTraP2, band interpolation and Boltzmann transport (4 atoms, 6 bands, 559 irreducible k-points): 28 s on 4 vCPUs (AMD EPYC).", "BoltzTraP2, band interpolation and search for valleys (4 atoms, 6 bands, 559 irreducible k-points): 28 s on 4 vCPUs (AMD EPYC).", "Together these used 84 vCPU-minutes."]}}